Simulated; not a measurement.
{"formula": "GdCo2CmO6", "space_group": "Pmc2_1", "property": "Bader charges", "method": {"name": "r²SCAN+U (U = 2.3 eV on Co), with Bader's analysis of the density", "program": "our DFT code", "known_error": "In our tests on over 100 crystals, our DFT code's and VASP's mean charges of an element differed by 0.01 e in the median, and by about 0.3 e at most, in perchlorates, where our DFT code's match a calculation with all the electrons."}, "notes": ["A Bader charge is not an oxidation state: in a salt it's usually smaller, and in an alloy it also counts how the atoms share the space.", "Our own script averages the atoms' charges, and gives any maximum of the density on a bond between two like atoms of a non-metal or metalloid to those atoms.", "The values leave out spin–orbit coupling.", "The remaining notes are on the crystal's structure and ground state.", "Nearly all the compounds of Cm from which the hull is built are copies of like elements' compounds, so a missing competing phase is likelier than usual.", "In our tests on oxides, the gap in r²SCAN with a U missed measured ones by 0.5 eV on average, and was about as often too wide as too narrow.", "With spin–orbit coupling a gap in r²SCAN+U is usually too narrow, so it needn't be nearer the real one than the gap without.", "r²SCAN+U can choose the wrong magnetic order, or give one to a crystal that really has none."], "caution": "The crystal's structure or ground state is in some doubt; see the notes after the results.", "values": {"mean_charges_e": {"Gd": 2.17, "Co": 1.54, "Cm": 2.13, "O": -1.23}, "mean_basin_volumes_Å3": {"Gd": 13.5, "Co": 7.2, "Cm": 15.6, "O": 10.7}}, "structure": {"cell": {"a": 7.508, "b": 5.288, "c": 5.409}, "sites": [["Gd", "2a", 0, 0.2373, 0], ["Co", "4c", 0.2475, 0.2503, 0.4457], ["Cm", "2b", 0.5, 0.2619, 0.895], ["O", "2a", 0, 0.3371, 0.4243], ["O", "2b", 0.5, 0.1703, 0.4613], ["O", "4c", 0.202, 0.0433, 0.7362], ["O", "4c", 0.2903, 0.4557, 0.1545]], "relaxed_in": "r²SCAN+U (U = 2.3 eV on Co)", "starting_structure": "a guess, made by putting other elements into another crystal's structure, with its cell estimated from like compounds, by learned potentials and a fit to DFT's volumes"}, "ground_state": {"method": "r²SCAN+U", "program": "our DFT code", "energy_above_hull_meV_per_atom": 21, "magnetic_order": "antiferromagnetic"}, "notes_on_the_results": {"notes": ["The remaining notes are on the crystal's structure and ground state.", "One compound that might be among its lowest competing phases, Co₃Cm₄O₁₀ (structure by analogy, space group P2_1/c, with 68 atoms in its primitive cell), went uncalculated, so the energy above the hull may be too low."]}, "run_times": {"this_property": ["Our DFT code, r²SCAN+U single point with Bader charges (20 atoms, 200 k-points, spin-polarised): 3.8 min on 16 vCPUs (Intel Xeon)."]}}